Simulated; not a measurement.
{"material": "amorphous Al₆₃Ta₃₇ oxide", "family": "optical oxide films and glasses", "design": {"base": "Al", "second": "Ta", "second_percent": 37, "third": null, "third_percent": 0, "fourth": null, "fourth_percent": 0}, "nominal_atomic_percent": {"Al": 21.95, "O": 65.16, "Ta": 12.89}, "method": "The learned potential PET-MAD-S 1.6 cooled 6 melts of about 100 atoms (starting temperature 3800 to 4300 K) at 85 to 95 K/ps, with its pressure corrected to DFT's, to 45% of their starting temperature, and then to 300 K in a few ps. r²SCAN+rVV10 then relaxed each glass's atoms and volume at 0 K. Springs kept the hot anions from pairing. So fast a quench leaves more disorder than a real glass has, and the composition may really crystallise or unmix. VASP then calculated the cells in r²SCAN+rVV10 at one k-point, without spin. A cell counts as relaxed if no force is over 0.15 eV/Å. A learned potential proposes how the ions follow a strain or a field, and directions in which it slides are pinned. That can leave one cell's modulus a fifth too high. The moduli are Voigt's averages, an upper bound. Neighbours are counted within 1.32 times the cation's usual distance to its three nearest anions, and their means are over the cations. The mean bond length averages each kind of bond's median. The formation energy is from the elements' crystals and molecules, whose runs had their own cutoff and k-meshes, with no correction. The electrons' responses are plain r²SCAN's. The spectrum is of independent electrons on a finer mesh, with the empty bands raised by HSE06's shift. Tauc's line is fitted where α is 30,000 to 200,000 per cm, and no gap is given where it ends well below the cells' lowest transitions. The index is at 633 nm, from ε∞ in a finite field, with that spectrum's dispersion.", "check_against_measurements": {"summary": "Against measurements on dense films and bulk glasses of oxides and oxynitrides, this method's mean error, and its root-mean-square error in a change, were: density 1% low and 5% (45 cases); Young's modulus 18% low and 21% (29 cases); index 1% high and 3% (34 cases); dielectric constant κ 3% low and 37% (76 cases); Tauc gap 13% low and 23% (31 cases, and 1 with no value). Over amorphous materials of all sorts, they were 1% high and 2% for 50 bond lengths, and 1% high and 13% for 53 coordination numbers. No formation energy or thermal conductivity was compared.", "properties": {"density": {"bar": "met", "least_change_taken_as_resolved": "12%"}, "Young's modulus": {"bar": "missed, with an error in a change of 21% (23% among films), against a bar of 11% and 64% for predicting no change", "least_change_taken_as_resolved": "26%"}, "refractive index": {"bar": "missed, with an error in a change of 4.1% among films, against a bar of 3.5% and 19% for predicting no change", "least_change_taken_as_resolved": "7%"}, "dielectric constant κ": {"bar": "missed, with an error in a change of 37% (45% among films), against a bar of 15% and 90% for predicting no change", "least_change_taken_as_resolved": "57%"}, "Tauc gap": {"bar": "missed, with an error in a change of 23%, against a bar of 9% and 39% for predicting no change", "least_change_taken_as_resolved": "26%"}, "mean bond length": {"bar": "missed, with an error in a change of 2.7% among films, against a bar of 2% and 22% for predicting no change", "least_change_taken_as_resolved": "4%"}, "mean coordination number": {"bar": "missed, with an error in a change of 13% (15% among films), against a bar of 10% and 69% for predicting no change", "least_change_taken_as_resolved": "17%"}}}, "density_g_per_cm3": {"mean": 5.376, "standard_error": 0.069, "cells": 6}, "youngs_modulus_gpa": {"mean": 120.813, "standard_error": 6.351, "cells": 6}, "refractive_index": {"mean": 1.843, "standard_error": 0.013, "cells": 4}, "static_dielectric_constant": {"mean": 10.361, "standard_error": 0.356, "cells": 4}, "tauc_gap_ev": {"mean": 5.069, "standard_error": 0.117, "cells": 4}, "mean_coordination": {"mean": 4.962, "standard_error": 0.046, "cells": 6}, "mean_bond_length_angstrom": {"mean": 1.876, "standard_error": 0.003, "cells": 6}, "formation_energy_ev_per_atom": {"mean": -3.123, "standard_error": 0.006, "cells": 6}, "reuss_lower_bound_on_youngs_modulus_gpa": 108.109, "neighbours": {"Al": {"O": {"number": 4.508, "median_distance_angstrom": 1.803}}, "O": {"Al": {"number": 1.514, "median_distance_angstrom": 1.803}, "Ta": {"number": 1.137, "median_distance_angstrom": 1.974}}, "Ta": {"O": {"number": 5.731, "median_distance_angstrom": 1.974}}}, "spectrum": {"note": "Near and below the gap it includes the defect states that so fast a quench leaves.", "photon_energy_ev": [4.1, 4.6, 5.1, 5.6, 6.1, 6.6, 7.1, 7.6, 8.1], "epsilon_2": [0.0, 0.002, 0.029, 0.336, 1.128, 2.237, 3.028, 3.183, 3.117]}, "notes_on_the_results": {"remarks": ["HSE06's highest filled and lowest empty levels at Γ, which may be a defect's, lie 4.59, 5.03, 4.69, 5.10 eV apart in the cells. It puts the six levels on each side of the gap 1.14 eV further apart, on average, than r²SCAN does.", "Tauc's line is fitted to the cells' mean r²SCAN spectrum of independent electrons, raised by that much, where α is 30,000 to 200,000 cm⁻¹. α first reaches 10,000 cm⁻¹ at 5.30 eV and 100,000 cm⁻¹ at 5.90 eV.", "The cells' own indices are 1.865, 1.866, 1.825, 1.814, and those cells' mean density is 5.307 g/cm³."]}, "run_times": ["melt and quench on the learned potential PET-MAD-S 1.6 (with VASP's single points, to correct its pressure), 6 runs (98 to 103 atoms): 6,214 to 7,373 s each on 4 vCPUs (AMD EPYC).", "r²SCAN+rVV10 relaxation in VASP, 6 runs (98 to 103 atoms): 362 to 967 s each on 16 vCPUs (AMD EPYC, Intel Xeon).", "r²SCAN response to a field in VASP, 4 runs (98 to 103 atoms): 915 to 1,915 s each on 16 vCPUs (AMD EPYC, Intel Xeon).", "r²SCAN+rVV10 force constants in VASP, 4 runs (98 to 103 atoms): 480 to 838 s each on 16 vCPUs (AMD EPYC).", "r²SCAN+rVV10 elastic constants in VASP, 6 runs (98 to 103 atoms): 790 to 1,431 s each on 16 vCPUs (AMD EPYC, Intel Xeon).", "HSE06 levels in VASP, 4 runs (98 to 103 atoms): 125 to 247 s each on 16 vCPUs (AMD EPYC).", "r²SCAN optical spectrum in VASP, 4 runs (98 to 103 atoms): 457 to 801 s each on 16 vCPUs (AMD EPYC, Intel Xeon)."]}